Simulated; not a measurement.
{"formula": "Ag3NbF8", "space_group": "C222", "property": "spin–orbit splittings at the band edges", "method": {"name": "r²SCAN with spin–orbit coupling", "program": "dft", "known_error": "In our tests on 11 semiconductors with no atom heavier than tellurium, r²SCAN's split-off energies were typically 5% under the measured ones (in Carrier and Wei, arXiv:cond-mat/0403409), while its gaps are usually too narrow, and its spin splittings have had only one test against measurement (Sakano et al., arXiv:1205.3005)."}, "notes": ["The bands, and so the gap, were made self-consistent with spin–orbit coupling, with no atom moved.", "Coordinates of k are in the reciprocal axes of the conventional cell.", "The remaining notes are on the crystal's structure and ground state.", "r²SCAN+rVV10 puts Cu's and Ag's filled d levels too high, so such a compound's gap is typically 1 to 2 eV too narrow, and can close."], "caution": "Some of these results are doubtful; see the notes after them.", "values": {"r²SCAN_gap_without_the_coupling_eV": 1.74, "r²SCAN_gap_with_the_coupling_eV": 1.68, "valence_top_at": "near k = (0, 0.33, 0)", "conduction_bottom_at": "near k = (0, 0.92, 0.5)", "valence_spin_splitting_meV": 18, "conduction_spin_splitting_meV": 6, "conduction_spin_splitting_coefficient_α_eV_Å": 0.06}, "structure": {"cell": {"a": 5.571, "b": 10.336, "c": 7.751}, "sites": [["Ag", "2a", 0, 0, 0], ["Ag", "4k", 0.25, 0.25, 0.7786], ["Nb", "2d", 0, 0, 0.5], ["F", "4g", 0, 0.2019, 0], ["F", "4h", 0, 0.1861, 0.5], ["F", "8l", 0.2392, 0.0131, 0.6741]], "relaxed_in": "r²SCAN+rVV10", "starting_structure": "a calculated one from the Alexandria database"}, "ground_state": {"method": "r²SCAN+rVV10", "program": "dft", "energy_above_hull_meV_per_atom": 144, "magnetic_order": "none"}, "notes_on_the_results": {"notes": ["r²SCAN's gap with the coupling, 1.68 eV, is well under HSE06's with spin–orbit coupling, 2.95, which can make the spin splittings many times too large.", "Without the coupling, the conduction edge at the zone-boundary point k = (0, 1, 0.5) has three levels within 208 meV. With it, the second pair of levels there lies 153 meV higher than the first, and the third 265 meV higher. The closest fit to one threefold level has a split-off energy of 131 meV, with the reverse of the coupling's sign in p orbitals. That doesn't count as a value, since unrelated levels can fit an energy so far under their spread by chance.", "Without the coupling, the valence edge isn't a threefold level that lies clear of the other bands, so it gets no split-off energy.", "Spins at the valence edge: the band's two branches lie 18 meV apart, with their spins along [0 1 0]. The edge is a valley away from the k-points at which time reversal makes them meet, so it has no linear coefficient. Of such points the band comes nearest to the edge at Γ, 6.8 meV lower, near which its branches part by 2αk, with α of 0.06 eV Å along [0 1 0] and next to nothing across it.", "Spins at the conduction edge: the band's two branches lie 6.0 meV apart. The edge lies 0.051 Å⁻¹ from the zone-boundary point k = (0, 1, 0.5), where time reversal makes them meet, and 1.2 meV lower than the band there. Near that point they part by 2αk, with a linear coefficient α of 0.06 eV Å along [0 1 0], under 0.05 along [1 0 0], and next to nothing at right angles to both. The spins turn the opposite way to k as k goes round the point, in Dresselhaus's pattern. Their component along any one axis makes up at most 71% of their squared length, with each direction of k weighted by its splitting squared. Rashba's pattern makes up 0% of the spins' squared length, with the same weights.", "The remaining notes are on the crystal's structure and ground state.", "Started from a learned potential's guess instead, DFT relaxes the crystal into another form, with space group C222 and 16.50 Å³ per atom, which is 9 meV per atom lower, and which the energy above the hull doesn't count."]}, "run_times": {"this_property": ["r²SCAN single point, 2 runs (12 atoms): 9 s (48 k-points) and 19 s (180 k-points) on 4 vCPUs (AMD EPYC).", "r²SCAN single point with band energies, 2 runs (12 atoms, 48 k-points): 9 s (bands at 8 k-points) and 20 s (bands at 64 k-points) on 4 vCPUs (AMD EPYC).", "r²SCAN+SOC single point with band energies (12 atoms, 48 k-points, with a search for the band edges over many further k-points): 36 s on 16 vCPUs (AMD EPYC).", "Together these used 13 vCPU-minutes."]}}